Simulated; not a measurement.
{"formula": "Ti3Ni4In", "space_group": "P4/mmm", "property": "magnetic ground state among collinear orders", "method": {"name": "r²SCAN", "program": "dft", "known_error": "On metals of V to Ni other than oxides and halides in our tests, it told rightly whether a magnet has a net moment or is an antiferromagnet in 82 of 96, made strong magnets' net moments 14% too large on average, and gave moments to 13 of 22 that have no magnetic order. Its competing phases and elements may have used any of our builds. Put on one zero, their energies agreed within 0.13 meV per atom in nine of ten, but about one magnetic run in fifty ended in another state."}, "values": {"magnetic_order": "none", "kind_of_order_is_decided_in_this_method": true, "net_moment_μB_per_formula_unit": 0.0}, "structure": {"cell": {"a": 4.263, "c": 6.068}, "sites": [["Ti", "1a", 0, 0, 0], ["Ti", "1b", 0, 0, 0.5], ["Ti", "1c", 0.5, 0.5, 0], ["Ni", "4i", 0, 0.5, 0.2235], ["In", "1d", 0.5, 0.5, 0.5]], "relaxed_in": "r²SCAN", "starting_structure": "a calculated one from the Alexandria database"}, "ground_state": {"method": "r²SCAN", "program": "dft", "energy_above_hull_meV_per_atom": 94}, "notes_on_the_results": {"notes": ["No lower state came from starting with parallel or opposed spins."]}}